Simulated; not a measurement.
{"formula": "Ca2Rh2Ga3Sn", "space_group": "Cm", "property": "plasma frequency and Fermi velocity", "method": {"name": "r²SCAN", "program": "The DFT code and BoltzTraP2 26.3.1", "known_error": "In our tests on 28 metals, its plasma frequencies missed the measured ones by 13% in the median and were mostly too high, most of all in the magnets Fe and FeSn, at 1.7 and 2.6 times the measured."}, "notes": ["BoltzTraP2 interpolated the bands from 2620 irreducible k-points. The sums over the Fermi surface are at 300 K, without spin–orbit coupling. The plasma frequency is Drude's, unscreened. All electrons are taken to have one mean free path λ, which isn't calculated. Correlations that make electrons heavier are left out."], "values": {"plasma_frequency_eV": 4.66, "rms_fermi_velocity_1e5_m_per_s": 5.94, "resistivity_times_mean_free_path_1e-16_ohm_m2": 14.0, "lowest_plasma_frequency_eV": 3.4, "highest_plasma_frequency_eV": 5.35, "resistivity_times_mean_free_path_along_best_axis_1e-16_ohm_m2": 10.5, "resistivity_times_mean_free_path_along_worst_axis_1e-16_ohm_m2": 23.2}, "structure": {"cell": {"a": 10.474, "b": 4.225, "c": 7.151, "beta": 90.23}, "sites": [["Ca", "2a", 0, 0, 0], ["Ca", "2a", 0.1297, 0, 0.5221], ["Rh", "2a", 0.2725, 0, 0.0119], ["Rh", "2a", 0.8475, 0, 0.5263], ["Ga", "2a", 0.4035, 0, 0.7143], ["Ga", "2a", 0.7172, 0, 0.8257], ["Ga", "2a", 0.7204, 0, 0.2098], ["Sn", "2a", 0.4203, 0, 0.3171]], "relaxed_in": "r²SCAN", "starting_structure": "a calculated one from the Open Quantum Materials Database"}, "ground_state": {"method": "r²SCAN", "program": "dft", "energy_above_hull_meV_per_atom": 41, "magnetic_order": "none"}, "notes_on_the_results": {"notes": ["The plasma frequency is 5.35 eV along b, 5.00 at 2° from c and 3.40 at 2° from the normal to the bc plane, with a root mean square of 4.66. On their own k-mesh, these sums have 0.47 states per eV and atom at the Fermi level.", "The resistivity times λ is 10.5 × 10⁻¹⁶ Ω m² along b, 13.3 along c and 23.2 along a, with a harmonic mean of 14.0."]}, "run_times": {"this_property": ["r²SCAN single point with band energies, 8 runs (8 atoms, 288 k-points): from 17 s (bands at 148 k-points) to 37 s (bands at 1,310 k-points) on 16 vCPUs (AMD EPYC), summing to 3.6 min.", "BoltzTraP2, band interpolation and Boltzmann transport, 4 runs (8 atoms, 6 bands): from 6 s (148 irreducible k-points) to 34 s (2,620 irreducible k-points) on 4 vCPUs (Intel Xeon), summing to 54 s.", "Together these used 62 vCPU-minutes."]}}